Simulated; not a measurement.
{"formula": "SnGeTe2", "space_group": "R3m", "property": "point defect", "of": {"defect": "interstitial Te"}, "method": {"name": "r²SCAN+rVV10 supercell at one k-point, searched from several starting structures in PBEsol, corrected for its size, and set against HSE06's band edges", "program": "VASP 6.6.1, with our DFT code for the band edges and the permittivity, and pydefect 0.10.1 for the correction", "known_error": "This sort of defect wasn't checked systematically, but donors' levels deeper than 0.1 eV were 0.4 eV from measured ones on average, and anion vacancies' 0.6 eV; formation energies were 0.5 eV off for Schottky and Frenkel pairs, nearly all in halides, and a like calculation of neutral oxygen vacancies was 0.8 eV off."}, "notes": ["Charges from 0 to −2 were calculated, in a supercell of 48 atoms whose images lie 12.0 Å apart. There, at one mean-value k-point, away from Γ, VASP relaxed ten defect structures with PBEsol, and then, with r²SCAN+rVV10, the best at each charge that the defect held. A relaxation stops, often at its first step in the second functional, once it is predicted to gain under 4 meV more in the first or 8 meV in the second, and that gain is counted. One that runs out of steps may have up to 50 meV left. The size correction (after Kumagai and Oba) uses a static permittivity of 23 to 30 by axis.", "Only its likeliest places were calculated, so a lower one may have been missed. Only the nearest neighbours are listed, so longer bonds may be left out.", "The remaining notes are on the crystal's structure and ground state.", "With spin–orbit coupling a gap in r²SCAN+rVV10 is usually too narrow, so it needn't be nearer the real one than the gap without."], "caution": "Some of these results are doubtful; see the notes after them.", "values": {"host_band_gap_eV": 0.28, "stable_charges": [0, -1, -2], "further_charges_may_be_stable": true, "transition_levels": [{"charges": "0/-1", "above_valence_band_eV": 0.01, "below_conduction_band_eV": 0.27, "kind": "shallow acceptor"}, {"charges": "-1/-2", "above_valence_band_eV": 0.03, "below_conduction_band_eV": 0.25, "kind": "shallow acceptor"}], "formation_energy_with_fermi_level_at_valence_band_top_eV": {"0": 1.43, "-1": 1.44, "-2": 1.47}, "formation_energy_with_fermi_level_in_mid_gap_eV": 1.19, "growth_for_these_energies": {"favours_the_defect": "most", "chemical_potentials_from_elements_at_0_K_eV": {"Te": -0.1}, "in_equilibrium_with": ["the phases into which the crystal would decompose, in its place", "solid SnGeTe₃ from Alexandria"]}, "opposite_growth": {"chemical_potentials_from_elements_at_0_K_eV": {"Te": -0.14}, "in_equilibrium_with": ["the phases into which the crystal would decompose, in its place", "elemental Ge", "solid SnTe from the Materials Project"], "adds_to_formation_energy_eV": 0.04}}, "structure": {"cell": {"a": 4.184, "c": 24.708}, "sites": [["Sn", "3a", 0, 0, 0], ["Ge", "3a", 0, 0, 0.1752], ["Te", "3a", 0, 0, 0.5974], ["Te", "3a", 0, 0, 0.7841]], "relaxed_in": "r²SCAN+rVV10", "starting_structure": "a calculated one from the Alexandria database"}, "ground_state": {"method": "r²SCAN+rVV10", "program": "our DFT code", "energy_above_hull_meV_per_atom": 63, "magnetic_order": "none"}, "notes_on_the_results": {"notes": ["Aligned by the mean electrostatic potential, HSE06's valence-band top lies 0.06 eV below r²SCAN+rVV10's, and its conduction-band bottom 0.09 eV above r²SCAN+rVV10's, whose gap is 0.13 eV with the supercell's settings. Spin–orbit coupling is left out, and may narrow that gap by up to a few tenths of an eV. Unless it is said below, a deep level stays put while those edges move, so its depth changes by that edge's shift.", "The level (0/−1) is shallow: no deeper state of its hole was found by a search that began in PBEsol, and a hydrogen-like model with a calculated band mass of 0.4 free-electron masses binds it by under 0.01 eV. The level (−1/−2) is shallow: no deeper state of its hole was found by a search that began in PBEsol, and a hydrogen-like model with a calculated band mass of 0.4 free-electron masses binds it by roughly 0.029 eV.", "At a charge of −2, it has 3 Sn at 2.87 to 2.90 Å and 3 Te at 3.09 to 3.21 Å.", "At a charge of 0 it or the atoms near it can rearrange, but the best such structure that was found misses being stable by 0.04 eV where it comes nearest: it has 2 Te at 2.91 to 2.95 Å and 3 Sn at 3.00 to 3.19 Å, and 2 Sn atoms have moved 0.9 to 1.0 Å away from it.", "These energies put the crystal 63 meV per atom above its competing phases of other formulas, so it is taken as level with them, which narrows the chemical potentials' range or fixes them. From its element at 0 K, whatever else that would form, it costs 0.10 eV less.", "No run was made at a positive charge, since the search stops where PBEsol shows no level of the defect's own for more holes, so such a state isn't ruled out.", "No growth is in equilibrium with so unstable a crystal. Its own atoms' chemical potentials are on average 0.06 eV higher than those that are used, and one element's may be several times that, which would shift the formation energies, but not the levels.", "The remaining notes are on the crystal's structure and ground state.", "Another structure of this formula, one from Alexandria in space group R-3m, lies 27 meV per atom below the crystal.", "In r²SCAN+rVV10, a gap as narrow as this crystal's is often half the real one, or less."]}, "run_times": {"this_property": ["Our DFT code, r²SCAN single point, 2 runs (4 atoms): 3 s (100 k-points) and 6 s (392 k-points) on 4 vCPUs (AMD EPYC).", "Our DFT code, r²SCAN single point with band energies, 6 runs (4 atoms): from 4 s (242 k-points, bands at 9 k-points) to 9 s (242 k-points, bands at 151 k-points) on 4 vCPUs (AMD EPYC), summing to 40 s.", "Our DFT code, HSE06 single point with band energies (4 atoms, 196 k-points, bands at 7 k-points): 1.7 min on 16 vCPUs (AMD EPYC).", "Our DFT code, r²SCAN DFPT Γ-point phonons, permittivity and Born charges with their ground state (4 atoms, 242 k-points, 1,024-point k-mesh for the density and further k-points of its own for the field's response): 35 s on 16 vCPUs (AMD EPYC).", "pydefect, finite-size charge corrections, 7 runs: 2 to 3 s each on 4 vCPUs, summing to 18 s.", "Its runs, timed or not, include those on the perfect crystal, and any on an element, but not those behind its hull of competing phases."]}}